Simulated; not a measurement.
{"formula": "CaZnOS", "space_group": "P6_3mc", "property": "point defect", "of": {"defect": "N on S's site"}, "method": {"name": "r²SCAN supercell at one k-point, searched from several starting structures in PBEsol, relaxed in VASP, given its energies by single points in our DFT code, corrected for its size, and set against HSE06's band edges", "program": "VASP 6.6.1 for the supercells' structures, with our DFT code for their energies, our DFT code for the band edges and the permittivity, our DFT code for the search for higher spins, and pydefect 0.10.1 for the correction", "known_error": "Twenty-four acceptors' levels were 0.26 eV from measured ones on average, and mostly too deep; formation energies were 0.5 eV off for Schottky and Frenkel pairs, nearly all in halides, and a like calculation of neutral oxygen vacancies was 0.8 eV off. All those tests but the oxygen vacancies' had VASP's energies for the supercells, and not our DFT code's. For those energies the cells weren't relaxed again in our DFT code, which would usually change the energies only slightly. A capture's relaxation and emission peak are more sensitive to that."}, "notes": ["Charges from +1 to −1 were calculated, in a supercell of 56 atoms whose images lie 9.9 Å apart. There, at one mean-value k-point, away from Γ, VASP relaxed nine defect structures with PBEsol, and then, with r²SCAN, the best at each charge that the defect held. A relaxation stops, often at its first step in the second functional, once it is predicted to gain under 4 meV more in the first or 8 meV in the second, and that gain is counted. One that runs out of steps may have up to 50 meV left. The size correction (after Kumagai and Oba) uses a static permittivity of 10.3.", "The remaining notes are on the crystal's structure and ground state.", "The gap in r²SCAN is typically 20 to 30% too narrow, by our tests."], "caution": "Some of these results are doubtful; see the notes after them.", "structure": {"cell": {"a": 3.75, "c": 11.333}, "sites": [["Ca", "2b", "1/3", "2/3", 0], ["Zn", "2a", 0, 0, 0.229], ["O", "2a", 0, 0, 0.0616], ["S", "2b", "1/3", "2/3", 0.3107]], "relaxed_in": "r²SCAN", "starting_structure": "a calculated one from the Materials Project"}, "values": {"host_band_gap_eV": 4.04, "stable_charges": null, "transition_levels": [{"charges": "0/-1", "above_valence_band_eV": 1.15, "below_conduction_band_eV": 2.89}], "formation_energy_with_fermi_level_at_valence_band_top_eV": {"0": 2.77, "-1": 3.92}, "formation_energy_with_fermi_level_in_mid_gap_eV": 1.9, "growth_for_these_energies": {"favours_the_defect": "most", "chemical_potentials_from_elements_at_0_K_eV": {"N": -1.03, "S": -1.96}, "in_equilibrium_with": ["the phases into which the crystal would decompose, in its place", "N₂ gas at 1000 K and 1 bar", "elemental Zn", "solid ZnS from the Materials Project"]}, "unpaired_electrons": {"0": 1, "-1": 0}, "capture_of_a_carrier": {"charge_before": 0, "captures": "electron", "zero_phonon_line_eV": 2.89, "relaxation_energy_eV": null, "mean_phonon_energy_meV": null, "huang_rhys_factor": null, "classical_barrier_to_nonradiative_capture_eV": null, "emission_peak_if_radiative_eV": null, "emission_width_at_300_K_eV": null}}, "ground_state": {"method": "r²SCAN", "program": "our DFT code", "energy_above_hull_meV_per_atom": 5, "magnetic_order": "none"}, "notes_on_the_results": {"notes": ["Aligned by the mean electrostatic potential, HSE06's valence-band top lies 0.49 eV below r²SCAN's, and its conduction-band bottom 0.15 eV above r²SCAN's, whose gap is 3.40 eV with the supercell's settings. Unless it is said below, a deep level stays put while those edges move, so its depth changes by that edge's shift.", "The formation energies and levels are from single points in our DFT code with r²SCAN, at the same k-point, on the structures that VASP relaxed: the perfect cell's and the defect's at charges of +1, 0 and −1. The elements' energies are our DFT code's too, as the chemical potentials are. The structures, the spins, the orbitals that decide which states count and the relaxation that follows a capture are VASP's. So are r²SCAN's own gap and band edges above.", "It isn't known whether the defect can turn positive.", "At a charge of −1, it has 3 Zn at 1.99 Å and 3 Ca at 2.79 Å, where S had 3 Zn at 2.35 Å and 3 Ca at 3.05 Å. At a charge of 0, with one unpaired electron and 74% of the atoms' spin on one N, it has 3 Zn at 1.98 Å, where S had 3 Zn at 2.35 Å and 3 Ca at 3.05 Å (of which 3 Ca are now 3.34 Å away), and lies 0.4 Å off the site.", "These energies put the crystal 5 meV per atom above its competing phases of other formulas, which is within the functional's error, so it is taken as level with them, which narrows the chemical potentials' range or fixes them.", "Where a closed shell's last filled and first empty orbitals lay close in energy and were at least partly localised, our DFT code relaxed it in r²SCAN both without spin and as a triplet. For the charge of +1, where they lay 0.03 eV apart, the triplet was then relaxed in VASP too, and there it lies 0.01 eV higher than the closed shell once the spread carriers have moved with the band edges (0.48 eV lower before). So the spin at +1 is unsure in r²SCAN. No state with opposed spins and no net moment was sought.", "For the charge of +1 the higher spin is passed over only for how its spread carriers are counted. With the true, wider gap the defect might hold them otherwise than in r²SCAN, and that spin might then be the lower. So the energy at a charge of +1 turns on that, and isn't settled. That leaves the list of stable charges unsettled.", "At a charge of 0 the defect can capture an electron from the conduction-band bottom, which frees 2.89 eV. The energy that the atoms then give to phonons is too sensitive to the small forces that were left on the initial structure, so it isn't given, and nor is what follows from it. Any error in HSE06's gap passes into these energies.", "This method gives each carrier all of its band edge's move from r²SCAN to HSE06, or none of it, though a carrier may really take a part. Carriers that several atoms near the defect share are given none, which may leave the calculated state too low at a charge of +1. So the energy at a charge of +1 turns on that, and isn't settled.", "N₂ and O₂ are taken as no richer than at 1000 K and 1 bar, and all else is at 0 K. With the Fermi level less than 0.12 eV below the conduction-band bottom its energy is below zero, so it would form until it had pushed the Fermi level back.", "Only the nearest neighbours are listed, so longer bonds may be left out. HSE06 often makes so wide a gap too narrow, by a few tenths of an eV or, in the widest, by over 2 eV, so levels may lie further from one edge or both than is given, and one just inside the true gap may be missed. The edges' error also passes into the formation energies of charged states, and of those with a shallow or localised carrier.", "With two or more holes, this defect may have a lower structure than the search found, since the atoms around it can then bond or move in more ways than were tried. So the values that this is likeliest to change aren't given, and the others are for the structures that were found."]}, "run_times": {"this_property": ["Our DFT code, r²SCAN single point (8 atoms, 72 k-points): 8 s on 4 vCPUs (Intel Xeon Platinum 8223CL).", "Our DFT code, HSE06 single point (8 atoms, 50 k-points): 16 s on 16 vCPUs (Intel Xeon).", "Our DFT code, r²SCAN single point with band energies (8 atoms, 192 k-points, bands at 4 k-points): 11 s on 4 vCPUs (Intel Xeon).", "Our DFT code, r²SCAN DFPT Γ-point phonons, permittivity and Born charges with their ground state (8 atoms, 72 k-points, further k-points of its own for the field's response): 42 s on 4 vCPUs (AMD EPYC).", "pydefect, finite-size charge corrections, 12 runs: 1 to 3 s each on 4 vCPUs (AMD EPYC), summing to 29 s.", "Our DFT code, r²SCAN relaxation of a supercell's atoms, to compare its spins, 2 runs (56 atoms, 1 k-point): 1.7 min (2 steps) and 4.1 min (spin-polarised, 3 steps) on 4 vCPUs (Intel Xeon).", "Our DFT code, r²SCAN single point, 4 runs (56 atoms, 1 k-point): from 20 s (charged cell) to 50 s (spin-polarised) on 4 vCPUs (Intel Xeon), summing to 2.2 min.", "Its runs, timed or not, include those on the perfect crystal, and any on an element, but not those behind its hull of competing phases."]}}